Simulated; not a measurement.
{"material": "amorphous Nb₆₆Ta₁₃Zn₈Te₁₃ oxide", "nominal_atomic_percent": {"Nb": 19.91, "O": 69.83, "Ta": 3.92, "Te": 3.92, "Zn": 2.41}, "how_its_cells_were_made": "The learned potential PET-MAD-S 1.6 cooled 6 melts of about 101 atoms (starting temperature 3300 to 3800 K) at 73 to 84 K/ps, with its pressure corrected to DFT's, to 45% of their starting temperature, and then to 300 K in a few ps. VASP, in r²SCAN+rVV10 without spin, then relaxed each glass's atoms and volume at 0 K. Springs kept the hot anions from pairing. So fast a quench leaves more disorder than a real glass has, and the composition may really crystallise or unmix.", "cell": "Number 2 of 6. One cell's values scatter about the glass's.", "atoms_in_the_cell": {"Nb": 20, "O": 71, "Ta": 4, "Te": 4, "Zn": 3}, "structure": {"method": "A learned potential's quench, last relaxed in r²SCAN+rVV10 by our DFT code.", "cubic_cell_side_angstrom": 11.373, "positions_angstrom": {"Nb": [[0.0, 8.28, 3.8], [1.01, 1.71, 1.05], [10.65, 8.79, 10.59], [7.32, 7.58, 10.3], [2.0, 11.13, 4.11], [9.3, 2.14, 0.41], [1.21, 7.23, 6.42], [7.67, 0.85, 6.39], [2.06, 2.98, 4.22], [8.34, 9.33, 1.7], [4.26, 2.14, 5.99], [9.13, 5.03, 10.52], [8.41, 9.53, 5.0], [7.06, 10.9, 10.21], [6.43, 3.78, 8.11], [4.62, 7.01, 7.8], [5.84, 4.12, 0.31], [9.98, 4.78, 7.42], [0.65, 1.89, 6.93], [4.11, 9.41, 9.96]], "O": [[2.69, 10.02, 5.46], [6.86, 10.57, 1.24], [5.98, 9.1, 10.46], [0.31, 10.1, 4.18], [0.75, 9.9, 11.11], [4.53, 5.27, 0.34], [3.82, 3.56, 4.7], [4.25, 9.24, 7.83], [10.44, 3.05, 6.82], [0.91, 2.28, 8.64], [7.11, 5.76, 10.87], [2.72, 0.49, 0.45], [5.97, 1.58, 5.56], [5.49, 7.1, 6.13], [10.83, 1.0, 0.16], [8.05, 3.59, 0.01], [10.94, 2.99, 1.68], [2.92, 6.67, 7.01], [10.08, 9.29, 1.09], [6.56, 4.1, 2.13], [8.99, 5.76, 6.22], [8.3, 10.91, 3.26], [2.74, 10.61, 9.34], [8.62, 1.73, 5.23], [10.42, 9.46, 8.95], [2.12, 2.89, 6.34], [10.85, 8.26, 5.75], [6.82, 10.67, 5.32], [3.11, 10.32, 2.83], [9.79, 5.49, 0.85], [7.92, 8.1, 5.98], [9.2, 10.69, 6.28], [9.17, 7.13, 10.13], [0.49, 7.3, 10.63], [8.15, 0.94, 10.84], [0.99, 0.09, 2.16], [1.13, 8.52, 2.16], [10.26, 3.35, 10.57], [8.38, 1.99, 2.15], [1.15, 5.33, 1.18], [10.6, 6.58, 3.05], [3.53, 0.64, 7.06], [0.78, 4.38, 3.9], [9.22, 4.41, 3.17], [1.49, 7.3, 4.56], [8.35, 9.44, 10.76], [7.73, 7.64, 1.26], [5.15, 5.39, 8.32], [8.29, 4.59, 8.58], [3.83, 7.57, 9.63], [7.28, 11.0, 8.46], [7.26, 6.11, 3.86], [4.77, 2.4, 0.54], [0.23, 5.72, 6.86], [2.07, 5.18, 9.87], [1.39, 8.8, 7.51], [7.42, 2.18, 7.71], [6.67, 4.59, 6.31], [3.29, 1.15, 4.48], [4.77, 2.94, 7.59], [9.33, 8.68, 3.49], [0.82, 11.34, 7.09], [0.85, 1.48, 4.68], [2.14, 2.56, 2.42], [5.09, 0.01, 10.36], [1.91, 2.68, 11.1], [6.67, 7.46, 8.63], [10.63, 5.21, 9.17], [6.73, 9.03, 3.39], [3.4, 9.15, 0.31], [5.99, 3.43, 9.88]], "Ta": [[2.72, 10.35, 7.38], [7.17, 6.29, 5.64], [1.93, 9.95, 1.24], [11.13, 4.85, 2.36]], "Te": [[6.36, 10.88, 3.19], [2.13, 6.4, 11.21], [7.74, 3.28, 3.39], [3.73, 1.56, 10.58]], "Zn": [[8.58, 6.33, 2.45], [0.74, 3.78, 9.85], [10.87, 9.83, 7.12]]}}, "density": {"method": "The volume that VASP's r²SCAN+rVV10 gave after the learned potential's quench.", "known_error": "It was 4% from the measured density (root mean square) in 45 oxide glasses and dense films.", "g_per_cm3": 4.99}, "thermal_conductivity": {"method": "Calculated by the harmonic theory of Allen and Feldman, in r²SCAN+rVV10 without spin, by our plane-wave PAW DFT code. That relaxed the cell's atoms again at its volume, to 0.003 eV/Å, and found its force constants by perturbation theory, at 500 eV and Γ. They were interpolated to 4×4×4 wavevectors, with the long-ranged forces of the Born charges. A mode's diffusivity sums its couplings to the others by the heat flux, and we gave that sum's delta function a Gaussian's standard deviation of 1.1 meV, which is four spacings of the lower half of the modes. The modes have Bose–Einstein statistics, and the structure is frozen at every temperature. Anharmonicity, the long free paths of sound waves, any electrons' heat and a film's interfaces are left out.", "known_error": "It usually reads low, and it failed its check on films. For about 55 bulk oxide glasses at room temperature, it gave a median 0.8 of the measured value, and 0.65 to 1.1 for eight in ten. About a quarter of those were measured as diffusivities, which we multiplied by our own heat capacities. For 19 oxide and nitride films the median was 0.8 too, but that range was 0.5 to 1.6, and it predicted the changes between one laboratory's films no better than assuming none. In–Zn and In–Ga–Zn oxides read 0.45 to 0.75, and no oxide of Hf or Zr could be checked. Other temperatures are nearly unchecked, and the cold values can be much lower still, as Si₃N₄'s was at 100 K.", "at_300_k_w_per_m_k": 0.667, "along_x_y_and_z_at_300_k_w_per_m_k": [0.638, 0.687, 0.676], "by_temperature_w_per_m_k": {"100 K": 0.347, "150 K": 0.467, "200 K": 0.555, "250 K": 0.619, "300 K": 0.667, "400 K": 0.73, "500 K": 0.766, "600 K": 0.789}}, "dielectric_response": {"method": "Perturbation theory in r²SCAN+rVV10 by our DFT code, on a shifted 2×2×2 mesh, with the ions' part from the harmonic modes at Γ. One soft mode can dominate that part in a cell.", "known_error": "These weren't themselves checked against measurements. In 356 oxide cells both constants were a median 2% above those of a method in VASP, whose static constant erred by about 25% against measured oxides. That one was 1.6 to 1.8 times too high for five of nine films with much La or Zr, and only 0.4 to 0.6 of the four highest measured constants, those of Nb₂O₅, SrTa₂O₆, LaLuO₃ and a bismuth borate.", "electronic_dielectric_constant": 4.45, "static_dielectric_constant": 28.9, "mean_born_charges_e": {"Nb": 6.05, "O": -2.43, "Ta": 6.74, "Te": 4.23, "Zn": 2.52}}, "run_times": ["r²SCAN+rVV10 relaxation, perturbation theory with a field and Allen–Feldman sums in our DFT code (102 atoms): 648 s on 16 vCPUs (AMD EPYC)."]}